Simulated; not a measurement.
{"formula": "C22H28N2O2S2", "space_group": "C2", "property": "refractive index and optical absorption", "method": {"name": "r²SCAN+rVV10 by independent particles, moved to HSE06's gap, without excitons, local fields, phonons or spin–orbit coupling", "program": "dft", "known_error": "In our tests on three crystals of molecules or rare-gas atoms the refractive index was 6 to 9% too high, partly because their relaxed cells are denser than the measured ones."}, "notes": ["Local fields, which are strong in a molecule or a molecular ion, would lower the index most along its bonds, and can halve the birefringence, though they hardly changed a carbonate's.", "The onsets rest on HSE06's gap, which is too narrow in such crystals, and leave out excitons, which lower a real edge and so take back much of that error, or reverse it. In our two tests, that gap lay 0.3 and 0.4 eV above the measured edge of absorption.", "Coordinates of k are in the reciprocal axes of the conventional cell.", "The remaining notes are on the crystal's structure and ground state.", "In a crystal of molecules, the gap in r²SCAN+rVV10 was typically 35 to 45% narrower than by G₀W₀ in our tests."], "values": {"refractive_index_at_long_wavelengths": 1.72, "electronic_permittivity": 2.95, "refractive_index_at_589_nm": 1.75, "refractive_index_at_589_nm_by_polarisation": {"at 29° from a": 1.65, "along b": 1.74, "at 30° from c": 1.84}, "birefringence_at_long_wavelengths": 0.171, "birefringence_at_589_nm": 0.188, "abbe_number": 34, "onset_of_direct_absorption_at_1_per_μm_eV": 4.9, "onset_above_band_gap_eV": 0.68, "onset_of_direct_absorption_at_10_per_μm_eV": 5.89, "direct_absorption_at_589_nm_per_μm": 0, "efficiency_of_an_ideal_solar_cell_0.5_μm_thick_by_direct_absorption_percent": 0.0}, "structure": {"cell": {"a": 19.593, "b": 8.763, "c": 5.925, "beta": 91.25}, "sites": [["C", "4c", 0.0622, 0, 0.2536], ["C", "4c", 0.0671, 0.5429, 0.7636], ["C", "4c", 0.0851, 0.6772, 0.6556], ["C", "4c", 0.0955, 0.5087, 0.9754], ["C", "4c", 0.1315, 0.7771, 0.7586], ["C", "4c", 0.1346, 0.0521, 0.2043], ["C", "4c", 0.1419, 0.6082, 0.0772], ["C", "4c", 0.1588, 0.1872, 0.3504], ["C", "4c", 0.1608, 0.7429, 0.9688], ["C", "4c", 0.2122, 0.8483, 0.0786], ["C", "4c", 0.2351, 0.0015, 0.4146], ["H", "4c", 0.0308, 0.4647, 0.685], ["H", "4c", 0.0503, 0.8916, 0.1708], ["H", "4c", 0.0567, 0.9855, 0.4359], ["H", "4c", 0.0638, 0.7039, 0.4898], ["H", "4c", 0.0808, 0.4046, 0.0607], ["H", "4c", 0.1176, 0.25, 0.4298], ["H", "4c", 0.1377, 0.0806, 0.0242], ["H", "4c", 0.1456, 0.8815, 0.6734], ["H", "4c", 0.164, 0.5827, 0.2425], ["H", "4c", 0.1893, 0.2662, 0.2502], ["H", "4c", 0.2323, 0.9277, 0.9516], ["H", "4c", 0.2217, 0.5473, 0.6811], ["H", "4c", 0.2551, 0.7814, 0.1469], ["H", "4c", 0.2461, 0.4207, 0.4583], ["O", "4c", 0.2003, 0.1199, 0.5247], ["N", "4c", 0.1834, 0.9311, 0.2673], ["S", "4c", -0.002, 0.1406, 0.1722]], "relaxed_in": "r²SCAN+rVV10", "starting_structure": "a measured one from the Crystallography Open Database"}, "ground_state": {"method": "r²SCAN+rVV10", "program": "dft", "energy_above_hull_meV_per_atom": 185, "magnetic_order": "none"}, "notes_on_the_results": {"notes": ["Every transition is moved up by 1.06 eV, which makes the least direct gap 4.35 eV, as in HSE06. The band gap in HSE06 is 4.22 eV, and without phonons nothing is absorbed between the two.", "The transition across r²SCAN+rVV10's least direct gap, at the zone-boundary point k = (0.5, 0.5, −0.5), is forbidden or nearly so: its Kane energy 2|p|²/m is under 0.01 eV. The first transition at that point whose mean Kane energy is 1 eV or more lies 1.73 eV higher.", "Direct absorption that is under 1 per μm, but can still matter in a thick piece, begins at the least direct gap of 4.35 eV.", "Some polarisation reaches 1 per μm at 4.87 eV, and at 5.08 eV all of them do, a spread of 0.22 eV. The first polarisation lies at 36° from a and the last at 42° from c, 82° apart.", "Up to 11 eV, the mean ε₂, smoothed by 0.1 eV, has peaks of 0.46 at 5.3 eV, 6.3 at 6.4 eV and 1.3 at 7.3 eV.", "The remaining notes are on the crystal's structure and ground state.", "Its volume ends 7% smaller than in the measured structure from which it began. The calculation leaves out thermal and zero-point expansion."]}, "run_times": {"this_property": ["HSE06 single point with band energies (56 atoms, 12 k-points, bands at 4 k-points): 31 s on 16 vCPUs (AMD EPYC).", "r²SCAN+rVV10 single point with independent-particle optics (56 atoms, 40 k-points, 204 bands, k·p interpolation between the k-points): 57 s on 16 vCPUs (AMD EPYC).", "r²SCAN+rVV10 single point with independent-particle optics (56 atoms, 40 k-points, 1 k-point for the optics, 77 empty bands): 33 s on 16 vCPUs (AMD EPYC).", "Together these used 32 vCPU-minutes."]}}